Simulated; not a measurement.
{"formula": "LiBi(BO3)2", "space_group": "R-3", "property": "Bader charges", "method": {"name": "r²SCAN, with Bader's analysis of the density", "program": "our DFT code", "known_error": "In our tests on over 100 crystals, our DFT code's and VASP's mean charges of an element differed by 0.01 e in the median, and by about 0.3 e at most, in perchlorates, where our DFT code's match a calculation with all the electrons."}, "notes": ["A Bader charge is not an oxidation state: in a salt it's usually smaller, and in an alloy it also counts how the atoms share the space.", "Our own script averages the atoms' charges, and gives any maximum of the density on a bond between two like atoms of a non-metal or metalloid to those atoms.", "The values leave out spin–orbit coupling.", "The remaining notes are on the crystal's structure and ground state.", "The gap in r²SCAN is typically 20 to 30% too narrow, by our tests."], "caution": "The crystal's structure or ground state is in some doubt; see the notes after the results.", "structure": {"cell": {"a": 4.799, "c": 15.328}, "sites": [["Li", "3a", 0, 0, 0], ["Bi", "3b", 0, 0, 0.5], ["B", "6c", 0, 0, 0.2461], ["O", "18f", -0.001, 0.2861, 0.7529]], "relaxed_in": "r²SCAN", "starting_structure": "a calculated one from the Alexandria database"}, "values": {"mean_charges_e": {"Li": 0.92, "Bi": 2.68, "B": 2.42, "O": -1.41}, "mean_basin_volumes_Å3": {"Li": 3.3, "Bi": 12.3, "B": 1.5, "O": 13.9}}, "ground_state": {"method": "r²SCAN", "program": "our DFT code", "energy_above_hull_meV_per_atom": 60, "magnetic_order": "none"}, "notes_on_the_results": {"notes": ["The remaining notes are on the crystal's structure and ground state.", "Learned potentials relaxed some other structures of this formula and put them higher, and DFT didn't calculate them, so one may still be lower."]}, "run_times": {"this_property": ["Our DFT code, r²SCAN single point with Bader charges (10 atoms, 432 k-points): 20 s on 4 vCPUs (Intel Xeon)."]}}